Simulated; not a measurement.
{"formula": "Cs2PdBr3F", "space_group": "Amm2", "property": "orbital make-up of the electronic states", "method": {"name": "r²SCAN+rVV10, with Löwdin's projections of the states", "program": "our DFT code", "known_error": "In our tests on 61 crystals, our DFT code and VASP agreed within 0.05 eV on a centre and 1 point on a share nine times in ten, but another choice of orbitals often changes a share by 10 to 60% of itself, and typically moves a centre by 0.1 eV, or by 0.3 for an early metal's d and 0.7 for a metal's p."}, "notes": ["Our DFT code projects the states on free atoms' orbitals, made orthogonal by Löwdin's method, and our own script averages over energy, so counts and shares are approximate.", "A shell's centre is the mean energy of the middle 80% of its filled states, over all its element's atoms, and its marks are the means around their 10% and 90% points. Its count includes its share of the bonds, so a formally empty shell has one too.", "What a shell has below the lowest energy that is counted, as in the 2s bands of N, O and F, is left out, so its count can be short.", "Energies are from the valence-band top, and states are counted down to −12 eV, or −17 for Cs 5p. A shell may have gaps between its marks, so its centre is a mean and needn't be a level. Weight in a distant band can pull a mark far out, and the centre too.", "The shares of the highest filled and the lowest empty state are means over any states that are degenerate with them. Those within 0.3 eV can differ, since a flatter band nearby can outweigh that state.", "The rest of the states lies in shells that aren't named, such as most elements' outer s, or in no orbital, as between the atoms. Most metals' empty p shells aren't projected on, so their neighbours' counts and shares take in part of that weight.", "The empty d shell of Cs isn't projected on, so the other atoms' shares take in part of that weight.", "These states are calculated without spin–orbit coupling, which would split Br 4p and Cs 5p.", "The remaining notes are on the crystal's structure and ground state.", "In our tests on compounds of Rh, Ir, Pd, Pt or Au with oxygen or a halogen, the gap in r²SCAN+rVV10 was typically 30 to 50% narrower than HSE06's, which may itself be too wide."], "structure": {"cell": {"a": 4.457, "b": 9.48, "c": 11.312}, "sites": [["Cs", "4d", 0, 0.2067, 0], ["Pd", "2b", 0.5, 0, 0.2479], ["Br", "2b", 0.5, 0, 0.4604], ["Br", "4e", 0.5, 0.2593, 0.2454], ["F", "2b", 0.5, 0, 0.0679]], "relaxed_in": "r²SCAN+rVV10", "starting_structure": "a calculated one, made by putting other elements into a structure from the Materials Project or the Crystallography Open Database and relaxing it with the learned potential PET-OMat"}, "values": {"filled_shells": {"Cs 5p": {"electrons_per_atom": 6.0, "centre_eV": -6.97, "lower_mark_eV": -7.3, "upper_mark_eV": -6.4}, "Pd 4d": {"electrons_per_atom": 8.8, "centre_eV": -1.4, "lower_mark_eV": -4.0, "upper_mark_eV": -0.2}, "Br 4p": {"electrons_per_atom": 5.5, "centre_eV": -1.78, "lower_mark_eV": -3.5, "upper_mark_eV": -0.4}, "F 2p": {"electrons_per_atom": 5.7, "centre_eV": -3.42, "lower_mark_eV": -4.8, "upper_mark_eV": -1.5}}, "shares_within_0.3_eV_of_the_valence_band_top_percent": {"Pd 4d": 59, "Br 4p": 35, "F 2p": 3, "the rest": 3}, "shares_within_0.3_eV_of_the_conduction_band_bottom_percent": {"Pd 4d": 47, "Br 4p": 40, "F 2p": 7, "the rest": 6}, "shares_of_the_highest_filled_state_percent": {"Br 4p": 54, "Pd 4d": 46, "the rest": 1}, "shares_of_the_lowest_empty_state_percent": {"Pd 4d": 48, "Br 4p": 38, "F 2p": 7, "the rest": 7}}, "ground_state": {"method": "r²SCAN+rVV10", "program": "our DFT code", "energy_above_hull_meV_per_atom": 23, "magnetic_order": "none"}, "notes_on_the_results": {"notes": ["The highest energy at which Cs 5p holds most of the states is −6.63 eV, and the next band begins 1.90 eV above that."]}, "run_times": {"this_property": ["Our DFT code, r²SCAN+rVV10 single point with density of states (7 atoms, 96 k-points, 832-point k-mesh for the density of states): 29 s on 16 vCPUs (Intel Xeon)."]}}